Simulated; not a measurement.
{"formula": "Bi2OSe2", "space_group": "Ibam", "property": "relaxed structure and formation energy", "method": {"name": "r²SCAN+rVV10", "program": "dft"}, "notes": ["The values with spin–orbit coupling rest on a further run, with no atom moved. All the others leave it out. In our tests on four compounds of Pb, formation energies lay 0.12 eV per atom below measured enthalpies on average without the coupling, and 0.03 below with it.", "The hull is built from a list of measured and predicted phases of these elements, in the same method. Most of those were relaxed by a learned potential and then loosely by DFT, which in a few left the potential's cell as it was.", "Without spin–orbit coupling, which lowers free atoms of Tl, Pb, Bi and Po, the cohesive energy is too high.", "The formation energy is relative to rhombohedral Bi, O₂ molecules and trigonal Se.", "Without spin–orbit coupling, the gap in r²SCAN+rVV10 of a compound of Pb, Bi or Po can be far wider than the real one, as it is in PbTe and Bi₂Te₃.", "With spin–orbit coupling a gap in r²SCAN+rVV10 is usually too narrow, so it needn't be nearer the real one than the gap without."], "caution": "Some of these results are doubtful; see the notes after them.", "values": {"formation_energy_eV_per_atom": -0.675, "energy_above_hull_meV_per_atom": 102, "cohesive_energy_eV_per_atom": 3.34, "band_gap_eV": 1.26, "gap_is_direct": false, "least_direct_gap_eV": 1.3, "density_g_per_cm3": 8.35, "volume_Å3_per_atom": 23.55, "magnetic_order": "none", "formation_energy_with_spin_orbit_eV_per_atom": -0.538, "band_gap_with_spin_orbit_eV": 0.76, "least_direct_gap_with_spin_orbit_eV": 0.82, "dimensions_of_bonding": 3, "is_polar": false, "nearest_neighbours_Å": {"Bi–O": 2.35, "Bi–Se": 2.79}, "neighbours": {"Bi": "2 O at 2.35 Å (77° apart) and 5 Se at 2.79 to 3.18 Å [distorted BiO₂Se₅ pentagonal bipyramid]", "O": "4 Bi at 2.35 Å", "Se": "5 Bi at 2.79 to 3.18 Å"}, "shortest_distances_of_other_pairs_Å": {"Bi–Bi": 3.62}, "lowest_mixture_of_other_formulas": [{"formula": "Bi2Se3", "space_group": "R-3m", "share_of_atoms": 0.5, "formation_energy_eV_per_atom": -0.439, "structure_is_from": "the Materials Project"}, {"formula": "Bi2O2Se", "space_group": "I4/mmm", "share_of_atoms": 0.5, "formation_energy_eV_per_atom": -1.115, "structure_is_from": "the Materials Project"}], "energy_above_that_mixture_meV_per_atom": 102}, "structure": {"cell": {"a": 6.99, "b": 11.551, "c": 5.834}, "sites": [["Bi", "8j", 0.2156, 0.0925, 0], ["O", "4a", 0, 0, 0.25], ["Se", "8j", 0.1511, 0.3653, 0]], "relaxed_in": "r²SCAN+rVV10", "before_relaxation": {"source": "a calculated one from the Alexandria database", "space_group": "Ibam", "cell": {"a": 7.14, "b": 11.609, "c": 5.885}, "sites": [["Bi", "8j", 0.2168, 0.0919, 0], ["O", "4a", 0, 0, 0.25], ["Se", "8j", 0.1463, 0.3645, 0]]}}, "notes_on_the_results": {"notes": ["A learned potential took the relaxation's first steps, and DFT finished it. Its relaxation looked for no distortion of lower symmetry, except any that an order of spins or orbitals brings. A separate calculation of its harmonic phonons, in the same method, gave an imaginary mode. That may mean that the crystal would distort at 0 K. These values are for the structure as given.", "Through its 2 O and 5 Se, Bi shares faces with 2 Bi, edges with 6 Bi, and corners with 8 Bi.", "Another structure of this formula, one from the Materials Project in space group P4/nmm, lies 70 meV per atom below the crystal. That structure has a formation energy of −0.745 eV per atom and 23.9 Å³ per atom, and is listed with 10 atoms in its primitive cell. On its own mesh of k-points, that structure's gap is 1.0 eV in r²SCAN+rVV10.", "No moments survive from a start with parallel spins.", "The band gap is indirect, from a point near k = (0, 0.5, 0.34) to a point near k = (0.51, 0.02, 0.45). The least direct gap lies at a point near k = (0.49, 0, 0.44). Here k is in the reciprocal axes of the conventional cell."], "on_the_method": {"known_error": "On compounds with a large volume per atom in our tests, it missed measured formation enthalpies by 0.06 eV per atom and volumes by 1.7% on average. Its competing phases and elements may have used any of our builds. Put on one zero, their energies agreed within 0.13 meV per atom in nine of ten, but about one magnetic run in fifty ended in another state."}}, "run_times": {"relaxation_and_ground_state": ["The learned potential PET-MAD, first guess at the structure, which DFT may not use (10 atoms): 9 s on 4 vCPUs (Intel Xeon).", "r²SCAN+rVV10 single point, 2 runs (10 atoms): 9 s (32 k-points) and 13 s (48 k-points, spin-polarised) on 4 vCPUs (AMD EPYC).", "r²SCAN+rVV10 relaxation (10 atoms, 48 k-points, 9 steps): 19 s on 4 vCPUs (AMD EPYC).", "r²SCAN+rVV10 relaxation (10 atoms, 160 k-points, 2 steps): 6 s on 16 vCPUs (AMD EPYC).", "r²SCAN+rVV10 single point with band energies, 2 runs (10 atoms, 48 k-points): 8 s (bands at 67 k-points) and 8 s (bands at 65 k-points) on 16 vCPUs (AMD EPYC).", "r²SCAN+rVV10 single point with band energies, 3 runs (10 atoms, 48 k-points): from 10 s (bands at 17 k-points) to 16 s (bands at 46 k-points) on 4 vCPUs (AMD EPYC), summing to 37 s.", "r²SCAN+rVV10+SOC single point with band energies, 2 runs (10 atoms, 32 k-points): 10 s (bands at 11 k-points) and 11 s (with a search for the band edges over many further k-points) on 16 vCPUs (AMD EPYC).", "Together these used 17 vCPU-minutes."]}}